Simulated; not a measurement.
{"formula": "C11H10BrF3N2O3S", "space_group": "P-1", "property": "refractive index and optical absorption", "method": {"name": "r²SCAN+rVV10 by independent particles, moved to HSE06's gap, without excitons, local fields, phonons or spin–orbit coupling", "program": "dft", "known_error": "In our tests on three crystals of molecules or rare-gas atoms the refractive index was 6 to 9% too high, partly because their relaxed cells are denser than the measured ones."}, "notes": ["Local fields, which are strong in a molecule or a molecular ion, would lower the index most along its bonds, and can halve the birefringence, though they hardly changed a carbonate's.", "The onsets rest on HSE06's gap, which is too narrow in such crystals, and leave out excitons, which lower a real edge and so take back much of that error, or reverse it. In our two tests, that gap lay 0.3 and 0.4 eV above the measured edge of absorption.", "Coordinates of k are in the reciprocal axes of the conventional cell.", "The remaining notes are on the crystal's structure and ground state.", "In a crystal of molecules, the gap in r²SCAN+rVV10 was typically 35 to 45% narrower than by G₀W₀ in our tests."], "values": {"refractive_index_at_long_wavelengths": 1.69, "electronic_permittivity": 2.87, "refractive_index_at_589_nm": 1.73, "refractive_index_at_589_nm_by_polarisation": {"at 11° from a": 1.5, "at 39° from b": 1.75, "at 44° from c": 1.9}, "birefringence_at_long_wavelengths": 0.364, "birefringence_at_589_nm": 0.4, "abbe_number": 31, "onset_of_direct_absorption_at_1_per_μm_eV": 5.11, "onset_above_band_gap_eV": 0.07, "onset_of_direct_absorption_at_10_per_μm_eV": 5.55, "direct_absorption_at_589_nm_per_μm": 0, "efficiency_of_an_ideal_solar_cell_0.5_μm_thick_by_direct_absorption_percent": 0.0}, "structure": {"cell": {"a": 6.691, "b": 10.369, "c": 10.586, "alpha": 98.01, "beta": 102.77, "gamma": 103.43}, "sites": [["C", "2i", -0.007, 0.1315, 0.3034], ["C", "2i", 0.0207, 0.8269, 0.8167], ["C", "2i", 0.054, 0.3096, 0.182], ["C", "2i", 0.0851, 0.2271, 0.4195], ["C", "2i", 0.1422, 0.4008, 0.3013], ["C", "2i", 0.2982, 0.8484, 0.3485], ["C", "2i", 0.3767, 0.5978, 0.8857], ["C", "2i", 0.429, 0.1364, 0.1066], ["C", "2i", 0.4561, 0.6867, 0.0067], ["C", "2i", 0.4443, 0.1789, 0.9895], ["C", "2i", 0.4892, 0.7695, 0.7757], ["H", "2i", 0.0637, 0.9742, 0.6923], ["H", "2i", 0.0437, 0.3454, 0.0899], ["H", "2i", 0.0854, 0.8995, 0.9093], ["H", "2i", 0.1034, 0.2032, 0.5173], ["H", "2i", 0.1993, 0.5087, 0.3073], ["H", "2i", 0.292, 0.4925, 0.8743], ["H", "2i", 0.3496, 0.0332, 0.1082], ["H", "2i", 0.378, 0.1089, 0.8953], ["H", "2i", 0.4374, 0.6514, 0.096], ["H", "2i", 0.4981, 0.7953, 0.6809], ["O", "2i", 0.0672, 0.644, 0.1599], ["O", "2i", 0.0872, 0.8735, 0.1209], ["O", "2i", 0.1149, 0.2141, 0.7289], ["N", "2i", 0.1571, 0.3577, 0.4154], ["N", "2i", 0.3967, 0.6405, 0.7743], ["S", "2i", 0.0564, 0.7794, 0.209], ["Br", "2i", 0.2789, 0.498, 0.593], ["F", "2i", 0.304, 0.7686, 0.4382], ["F", "2i", 0.3019, 0.9717, 0.4099], ["F", "2i", 0.4758, 0.86, 0.3074]], "relaxed_in": "r²SCAN+rVV10", "starting_structure": "a measured one from the Crystallography Open Database"}, "ground_state": {"method": "r²SCAN+rVV10", "program": "dft", "energy_above_hull_meV_per_atom": 330, "magnetic_order": "none"}, "notes_on_the_results": {"notes": ["Every transition is moved up by 1.25 eV, which makes the least direct gap 5.07 eV, as in HSE06. The band gap in HSE06 is 5.04 eV, and without phonons nothing is absorbed between the two.", "The transition across r²SCAN+rVV10's least direct gap, at the zone-boundary point k = (0.5, −0.5, 0), is forbidden or nearly so: its Kane energy 2|p|²/m is under 0.01 eV. The first transition at that point whose mean Kane energy is 1 eV or more lies 0.63 eV higher.", "Some polarisation reaches 1 per μm at 5.09 eV, and at 5.55 eV all of them do, a spread of 0.46 eV. The first polarisation lies at 48° from c and the last at 25° from a, 82° apart. In between, the strongest absorption falls back to 1.1 per μm, at 5.24 eV.", "Up to 12 eV, the mean ε₂, smoothed by 0.1 eV, has peaks of 2.7 at 5.9 eV, 7.1 at 6.7 eV and 1.4 at 7.8 eV."]}, "run_times": {"this_property": ["HSE06 single point with band energies (62 atoms, 12 k-points, bands at 7 k-points): 40 s on 32 vCPUs (Intel Xeon).", "r²SCAN+rVV10 single point with independent-particle optics (62 atoms, 32 k-points, 275 bands, k·p interpolation between the k-points): 62 s on 16 vCPUs (Intel Xeon).", "r²SCAN+rVV10 single point with independent-particle optics (62 atoms, 32 k-points, 1 k-point for the optics, 97 empty bands): 54 s on 16 vCPUs (Intel Xeon).", "Together these used 52 vCPU-minutes."]}}